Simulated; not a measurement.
{"formula": "CuCoBr4", "space_group": "I-4", "property": "effective masses", "method": {"name": "r²SCAN+U+rVV10 without spin–orbit coupling or phonons, as the bare bands' conductivity masses, averaged over each edge's carriers at 300 K", "program": "The DFT code and BoltzTraP2 26.3.1"}, "notes": ["A carrier's mass is the harmonic mean over directions.", "The distance to the next band is the least at one k-point, among the states within 0.1 eV of the edge.", "A density-of-states mass is that of one band with both spins which would hold as many carriers.", "Spin–orbit coupling splits a degenerate valence top, and can make the holes' density-of-states mass lighter.", "The moments are held in their order, which a real crystal may have lost at 300 K. Another order, even of nearly the same energy, can halve or double a heavy mass.", "These masses can depend strongly on the U, and with the same U two codes differed by a quarter in one of our tests. Real carriers in such a crystal may hop as small polarons, which are left out.", "Coordinates of k are in the reciprocal axes of the conventional cell.", "The remaining notes are on the crystal's structure and ground state.", "r²SCAN binds monovalent Cu in halides too weakly against divalent Cu and the metal, by 0.3 to 0.5 eV for each Cu atom in our tests against measurement. So it makes the real CuCl, CuBr and CuI unstable, and halides with less Cu too stable.", "r²SCAN+U+rVV10 can choose the wrong magnetic order, or give one to a crystal that really has none."], "caution": "Some of these results are doubtful; see the notes after them.", "values": {"electron_mass_mₑ": 7.9, "electron_masses_by_direction_mₑ": {"in the ab plane": 8.7, "along c": 6.7}, "electron_density_of_states_mass_mₑ": 7.0, "effective_density_of_conduction_states_at_300_K_per_cm3": 4.7e+20, "conduction_bottom_at": "near k = (0, 0, 0.42)", "distance_to_the_next_conduction_band_of_its_spin_eV": 3.66, "distance_to_the_conduction_bottom_of_the_other_spin_eV": 2.07, "hole_mass_mₑ": 2.4, "hole_masses_by_direction_mₑ": {"in the ab plane": 1.9, "along c": 6.2}, "hole_density_of_states_mass_mₑ": 3.6, "effective_density_of_valence_states_at_300_K_per_cm3": 1.7e+20, "valence_top_at": "Γ", "distance_to_the_next_valence_band_of_its_spin_eV": 0.0, "distance_to_the_valence_top_of_the_other_spin_eV": 0.14}, "structure": {"cell": {"a": 6.474, "c": 8.106}, "sites": [["Cu", "2a", 0, 0, 0], ["Co", "2c", 0, 0.5, 0.25], ["Br", "8g", 0.2243, 0.2587, 0.1086]], "relaxed_in": "r²SCAN+U+rVV10 (U = 2.3 eV on Co)", "starting_structure": "a calculated one from the Open Quantum Materials Database"}, "ground_state": {"method": "r²SCAN+U+rVV10", "program": "dft", "energy_above_hull_meV_per_atom": 77, "magnetic_order": "ferrimagnetic"}, "notes_on_the_results": {"notes": ["Two bands of one spin meet at the valence top, to within 5 meV.", "The gap of these bands, 0.66 eV, is well under HSE06's, 1.88, but HSE06 can overstate the gaps of such compounds, so either may be the nearer.", "The remaining notes are on the crystal's structure and ground state.", "The crystal's relaxation moved far from the starting structure.", "The crystal has moments on Cu, which has no U, and in our tests on such compounds the gap in r²SCAN+U+rVV10 was typically a third of HSE06's."], "on_the_method": {"known_error": "We have no test on magnets or on bands as narrow as its electrons', whose masses depend strongly on the functional and the U, and whose real carriers often hop as small polarons."}}, "run_times": {"this_property": ["r²SCAN+U+rVV10 single point with band energies, 6 runs (6 atoms, 256 k-points, spin-polarised): from 11 s (bands at 42 k-points) to 28 s (bands at 320 k-points) on 16 vCPUs, summing to 2.1 min.", "r²SCAN+U+rVV10 single point with band energies (6 atoms, 256 k-points, bands at 1 k-point, spin-polarised): 22 s on 4 vCPUs (AMD EPYC).", "BoltzTraP2, band interpolation and Boltzmann transport (6 atoms, 7 bands, 605 irreducible k-points): 29 s on 4 vCPUs (Intel Xeon).", "Together these used 36 vCPU-minutes."]}}